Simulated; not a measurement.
{"formula": "CsLiCN2", "space_group": "P2/c", "property": "point defect", "of": {"defect": "N vacancy"}, "method": {"name": "DD-RSH-CAM supercell at one k-point, with the atoms held where r²SCAN left them after a search in PBEsol, and corrected for its size", "program": "VASP 6.6.1, with our DFT code for the band gap and the permittivities, and pydefect 0.10.1 for the correction", "known_error": "Seven anion vacancies' levels were 0.2 eV from measured ones on average."}, "notes": ["Charges from +3 to −3 were calculated, in a supercell of 60 atoms whose images lie 10.2 Å apart. There, at one mean-value k-point, away from Γ, VASP relaxed 13 defect structures with PBEsol, and then, with r²SCAN, the best at each charge that the defect held. A relaxation stops, often at its first step in the second functional, once it is predicted to gain under 4 meV more in the first or 8 meV in the second, and that gain is counted. One that runs out of steps may have up to 50 meV left. The size correction (after Kumagai and Oba) uses a static permittivity of 9 to 49 by axis.", "The remaining notes are on the crystal's structure and ground state.", "The gap in r²SCAN is typically 20 to 30% too narrow, by our tests."], "caution": "Some of these results are doubtful; see the notes after them.", "structure": {"cell": {"a": 6.224, "b": 4.709, "c": 5.969, "beta": 112.86}, "sites": [["Cs", "2e", 0, 0.2414, 0.25], ["Li", "2f", 0.5, 0.9938, 0.25], ["C", "2b", 0.5, 0.5, 0], ["N", "4g", 0.377, 0.2849, 0.9515]], "relaxed_in": "r²SCAN", "starting_structure": "a calculated one from the Alexandria database"}, "values": {"host_band_gap_eV": 5.45, "stable_charges": [1, 0, -1], "further_charges_may_be_stable": true, "transition_levels": [{"charges": "+1/0", "above_valence_band_eV": 4.25, "below_conduction_band_eV": 1.2}, {"charges": "0/-1", "above_valence_band_eV": 4.79, "below_conduction_band_eV": 0.66}]}, "ground_state": {"method": "r²SCAN", "program": "our DFT code", "energy_above_hull_meV_per_atom": 51, "magnetic_order": "none"}, "notes_on_the_results": {"notes": ["VASP then ran DD-RSH-CAM on five of the defect's structures and on the perfect cell, with the atoms held. Those are the states that were stable in r²SCAN or might become so, and the hybrid hasn't tested any other charge. The valence-band top is the perfect cell's highest level, moved by r²SCAN's step from its k-point to the true top, and the gap of 5.5 eV is DD-RSH-CAM's by our DFT code. DD-RSH-CAM's share of exact exchange falls from 100% at short range to 32% at long range, which is the inverse of the crystal's electronic permittivity, and is half way between at 0.4 Å.", "A charge of −2 isn't counted, since its last carriers may belong to the host, and stay near the defect only in so small a cell. But it may be a real state of the defect.", "As the Fermi level rises through the gap, the defect's charge seems to go from +1 to 0, then −1, then −2. (+1/0) lies 4.25 eV above the valence-band top and 1.20 eV below the conduction-band bottom. (0/−1) lies 4.79 eV above the valence-band top and 0.66 eV below the conduction-band bottom. (−1/−2) isn't settled, and came out 5.12 eV above the valence-band top and 0.33 eV below the conduction-band bottom.", "Counting from the valence-band top, the study from r²SCAN's energies, in HSE06's gap of 4.0 eV, has (+1/0) at 3.21 eV; (0/−1) at 3.77 eV. That puts (+1/0) 0.81 eV and (0/−1) 0.25 eV below HSE06's conduction-band bottom.", "At a charge of +1, its nearest C (at first 1.23 Å away) moves about 0.2 Å outwards. At a charge of 0, with one unpaired electron and 58% of the atoms' spin on one N, one Li and two Cs, its nearest C (at first 1.23 Å away) moves about 0.4 Å outwards. At a charge of −1, its nearest C (at first 1.23 Å away) moves about 0.5 Å outwards. At a charge of −2, with one unpaired electron and 43% of the atoms' spin on one C and one N, its nearest C (at first 1.23 Å away) moves about 0.55 Å outwards.", "At a charge of 0, DD-RSH-CAM leaves a force of 1.8 eV/Å, net of any in the perfect cell, on an atom, so that state might gain up to some tenths of an eV by relaxing."]}, "run_times": {"this_property": ["Our DFT code, r²SCAN DFPT permittivity and Born charges with their ground state (10 atoms, 60 k-points, further k-points of its own for the field's response): 10 s on 16 vCPUs (Intel Xeon).", "Our DFT code, RPA@r²SCAN dielectric matrix at one q-point with its ground state (10 atoms, 4 k-points, 673 empty bands, 150 eV screening cutoff): 15 s on 16 vCPUs (Intel Xeon).", "Our DFT code, DD-RSH-CAM single point (10 atoms, 36 k-points): 22 s on 16 vCPUs (Intel Xeon).", "Our DFT code, DD-RSH-CAM's screened stand-in single point with band energies (10 atoms, 36 k-points, bands at 5 k-points): 53 s on 16 vCPUs (Intel Xeon).", "Our DFT code, r²SCAN single point (10 atoms, 60 k-points): 9 s on 4 vCPUs (Intel Xeon).", "Our DFT code, HSE06 single point with band energies (10 atoms, 36 k-points, bands at 5 k-points): 46 s on 16 vCPUs (Intel Xeon).", "Our DFT code, r²SCAN single point with band energies (10 atoms, 126 k-points, bands at 4 k-points): 10 s on 4 vCPUs (Intel Xeon).", "Our DFT code, r²SCAN DFPT Γ-point phonons, permittivity and Born charges with their ground state (10 atoms, 60 k-points, further k-points of its own for the field's response): 19 s on 16 vCPUs (Intel Xeon).", "pydefect, finite-size charge corrections, 18 runs: 2 to 3 s each on 4 vCPUs, summing to 46 s.", "Its runs, timed or not, include those on the perfect crystal, and the semilocal search for the defect's structures."]}}